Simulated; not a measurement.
{"formula": "Ba4As2Te", "space_group": "I4_1/amd", "property": "surface energy and band edges", "of": {"face": "(1 0 1)", "termination": "half a plane of As, with Te at 0.94 Å beneath it as cut"}, "method": {"name": "r²SCAN+rVV10 on a slab", "program": "dft"}, "notes": ["The cut leaves half of one plane on each side, and a face that ends in a whole plane can have very different values.", "The cut breaks 3.8 Ba–As (3.17 to 3.29 Å) and 2.5 Ba–Te (3.47 Å) bonds per nm², besides 5.0 Ba–Te (4.11 Å) contacts, for the two new faces together.", "The slab is bare and stoichiometric. A learned potential (PET-OMat) chose its cut and starting positions, from which r²SCAN+rVV10 relaxed it, with its middle held.", "The values leave out spin–orbit coupling.", "The remaining notes are on the crystal's structure and ground state.", "Without spin–orbit coupling, a narrow gap in r²SCAN+rVV10 of a compound of Sb, Te, Hg or Tl can be too wide as well as too narrow."], "caution": "Some of these results are doubtful; see the notes after them.", "structure": {"origin_choice": 2, "cell": {"a": 10.544, "c": 10.757}, "sites": [["Ba", "16h", 0, 0.067, 0.7124], ["As", "8c", 0, 0, 0], ["Te", "4b", 0, 0.25, 0.375]], "relaxed_in": "r²SCAN+rVV10", "starting_structure": "a calculated one from the Alexandria database", "slab": {"atoms": 84, "thickness_A": 22.6, "surface_cell": {"a": 9.19, "b": 17.52, "gamma": 80.5}}}, "values": {"surface_energy_J_per_m2": null, "ionisation_energy_eV": null, "electron_affinity_eV": null}, "ground_state": {"method": "r²SCAN+rVV10", "program": "dft", "energy_above_hull_meV_per_atom": 77, "magnetic_order": "none"}, "notes_on_the_results": {"notes": ["More than 3.5 Å below the face, neighbouring atoms move 2.4 Å against each other as the slab relaxes, so it may no longer be a piece of this crystal. So its figures are unreliable, and none is given as a value."], "on_the_method": {"known_error": "None applies, since it gives no value."}}, "run_times": {"this_property": ["The learned potential PET-OMat, first guess at the structure, which DFT may not use (14 atoms): 8 s on 4 vCPUs (AMD EPYC).", "The learned potential PET-OMat, screening and relaxations of candidate slabs, 3 runs (at most 128 atoms): from 64 s (1 face) to 8.1 min (12 faces) on 16 vCPUs, summing to 11 min.", "r²SCAN+rVV10 single point, 22 runs: from 22 s (28 atoms, 42 k-points) to 3.9 min (84 atoms, 18 k-points, cell with vacuum) on 16 vCPUs, summing to 34 min.", "r²SCAN+rVV10 single point, 3 runs (14 atoms): from 22 s (63 k-points) to 25 s (80 k-points) on 4 vCPUs (AMD EPYC), summing to 71 s.", "r²SCAN+rVV10 relaxation in a fixed cell, 8 runs (cell with vacuum): from 1.7 min (56 atoms, 8 k-points, 4 steps) to 14 min (84 atoms, 12 k-points, 17 steps) on 16 vCPUs, summing to 46 min.", "r²SCAN+rVV10 single point with band energies, 3 runs (84 atoms, cell with vacuum): from 5.3 min (18 k-points, bands at 9 k-points) to 13 min (8 k-points, bands at 14 k-points) on 16 vCPUs, summing to 24 min.", "r²SCAN+rVV10 single point with band energies, 2 runs (14 atoms, bands at 1 k-point): 11 s (3×3×3 k-mesh) and 14 s (32 k-points) on 4 vCPUs (AMD EPYC).", "HSE06 single point, 2 runs: 21 s (14 atoms, 3×3×3 k-mesh) and 3.1 min (56 atoms, 2 k-points, cell with vacuum) on 16 vCPUs (AMD EPYC).", "Together these used 32 vCPU-hours.", "These runs were for 6 cuts of its faces together."]}}